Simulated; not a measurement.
{"formula": "Ge5Se6", "space_group": "C2/m", "property": "band gap", "method": {"name": "HSE06, without phonons or spin–orbit coupling", "program": "dft", "known_error": "In our tests HSE06 closed several narrow gaps, of up to 0.3 eV, and an optical one of 0.75 eV. A zero can also be false where the real crystal has a lower symmetry."}, "notes": ["The calculation keeps the crystal's symmetry, so it could miss a gap that needs orbitals or charges to order, or atoms to pair."], "structure": {"cell": {"a": 6.703, "b": 11.729, "c": 6.752, "beta": 109.16}, "sites": [["Ge", "2a", 0, 0, 0], ["Ge", "4g", 0, 0.3206, 0], ["Ge", "4h", 0, 0.1548, 0.5], ["Se", "4i", 0.2404, 0, 0.7431], ["Se", "8j", 0.2434, 0.1685, 0.2447]], "relaxed_in": "r²SCAN", "starting_structure": "a calculated one from the Alexandria database"}, "values": {"band_gap_eV": 0.0}, "ground_state": {"method": "r²SCAN", "program": "dft", "energy_above_hull_meV_per_atom": 113, "band_gap_eV": 0.0, "magnetic_order": "none"}, "run_times": {"this_property": ["HSE06 single point with band energies (11 atoms, 4×4×4 k-mesh, bands at 9 k-points): 2.8 min on 16 vCPUs (AMD EPYC)."]}}